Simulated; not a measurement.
{"formula": "CuAuIn2S4", "space_group": "Fmm2", "property": "dielectric response", "method": {"name": "r²SCAN perturbation theory, at 0 K", "program": "dft", "known_error": "In our tests against measurements, in r²SCAN, electronic permittivities over 5, in transition metals' compounds, were typically 16% too high (12 crystals), and static ones under 20 in those compounds were 13% off (10, mostly measured at room temperature)."}, "notes": ["In our tests on crystals that have gaps under 1.5 eV and no Pb or Bi, the electronic permittivity was up to 40% off.", "Our six compounds of Cu had electronic permittivities 15 to 38% too high.", "The indices and the reflectance, at normal incidence, hold well below the gap and above the vibrations, and the polarisability is by Clausius and Mossotti's relation. A single permittivity is a mean over directions, and the single index and the reflectance follow from the mean electronic permittivity. The principal indices are listed lowest first, and the birefringence is their spread.", "Tensors have x along a and y in the plane of a and b, and a Born tensor is that of the atom at its site's listed position, with a row for each direction of the field. An element's sites are numbered in the structure's order.", "The listed frequencies are harmonic, at Γ and transverse, with each degenerate set given once. Stability away from Γ wasn't calculated.", "The static permittivity is for a cell that keeps its shape, so it leaves out any part from a piezoelectric strain.", "The values leave out spin–orbit coupling.", "The remaining notes are on the crystal's structure and ground state.", "r²SCAN puts Cu's and Ag's filled d levels too high, so such a compound's gap is typically 0.6 to 1.1 eV too narrow, and can close."], "caution": "Some of these results are doubtful; see the notes after them.", "structure": {"cell": {"a": 7.994, "b": 7.987, "c": 11.441}, "sites": [["Cu", "4a", 0, 0, 0], ["Au", "4a", 0, 0, 0.4008], ["In", "8b", 0.25, 0.25, 0.2263], ["S", "8c", 0, 0.2469, 0.0972], ["S", "8d", 0.2151, 0, 0.8612]], "relaxed_in": "r²SCAN", "starting_structure": "a calculated one from the Alexandria database"}, "values": {"static_permittivity": 11.6, "electronic_permittivity": 7.58, "ionic_permittivity": 4.06, "refractive_index": 2.75, "principal_refractive_indices": [2.594, 2.804, 2.856], "birefringence": 0.262, "reflectance_below_the_gap": 0.218, "electronic_polarisability_Å3_per_formula_unit": 29.9, "static_permittivity_tensor": [[12.8, 0, 0], [0, 12.0, 0], [0, 0, 10.2]], "electronic_permittivity_tensor": [[8.16, 0, 0], [0, 6.73, 0], [0, 0, 7.86]], "born_charges_e": [{"site": "Cu", "mean": 0.81, "tensor": [[0.87, 0, 0], [0, 0.71, 0], [0, 0, 0.86]]}, {"site": "Au", "mean": 0.49, "tensor": [[0.62, 0, 0], [0, 0.17, 0], [0, 0, 0.66]]}, {"site": "In", "mean": 2.96, "tensor": [[3.16, 0.2, 0], [0.25, 3.06, 0], [0, 0, 2.66]]}, {"site": "S1", "mean": -1.96, "tensor": [[-2.74, 0, 0], [0, -1.19, 0.05], [0, 0.19, -1.94]]}, {"site": "S2", "mean": -1.65, "tensor": [[-1.17, 0, -0.29], [0, -2.3, 0], [-0.32, 0, -1.48]]}], "infrared_active_frequencies_cm-1": [46, 55, 56, 73, 80, 105, 113, 123, 221, 229, 263, 273, 273, 286, 300, 305, 326, 352], "permittivity_that_each_adds": [0.62, 0.0, 0.1, 0.76, 0.06, 0.16, 0.14, 0.06, 0.21, 0.16, 0.5, 0.42, 0.0, 0.78, 0.05, 0.02, 0.0, 0.0], "other_optical_frequencies_cm-1": [70, 281, 320], "highest_polar_longitudinal_frequency_cm-1": 352}, "ground_state": {"method": "r²SCAN", "program": "dft", "energy_above_hull_meV_per_atom": 51, "magnetic_order": "none"}, "notes_on_the_results": {"notes": ["The k-mesh may be coarse for the vibrations. It wasn't refined further, since a small error in their forces would change the static permittivity by under 4%.", "The least direct gap is only 0.96 eV in r²SCAN, whose gaps are usually too narrow, so the electronic permittivity and the figures that grow with it may be too large. In our tests r²SCAN's ε∞ was 7% above measurement in GaAs, but 29% in Cu₂O, whose band edge has d states.", "Of the 4.06 that the ions add to the mean permittivity, 0.78 comes from the vibration at 286 cm⁻¹ (kinetic energy 80% S and 15% In), 0.76 from that at 73 cm⁻¹ (47% Cu, 27% S and 26% In) and 0.62 from that at 46 cm⁻¹ (43% In, 37% Au and 17% S). The polar vibrations' mean frequency, weighted by what each adds and taken over inverse squares, is 87 cm⁻¹.", "The lowest optical vibration's kinetic energy is 43% In, 37% Au and 17% S, and the highest one's 98% S."]}, "run_times": {"this_property": ["r²SCAN DFPT Γ-point phonons, permittivity and Born charges with their ground state (8 atoms, 128 k-points, 432-point k-mesh for the density and further k-points of its own for the field's response): 2.1 min on 16 vCPUs (Intel Xeon)."]}}